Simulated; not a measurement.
{"material": "amorphous SiO₂/largely crystalline HfO₂ with an oxide layer of 75% Nb and 25% Th", "family": "dipole layers between amorphous silica and largely crystalline hafnia", "design": {"dopant": "Nb", "codopant": "Th", "share": 25}, "added_cations_1e14_per_cm2": {"Nb": 5.44, "Th": 1.81}, "method": "Learned potentials made this structure. NEP89 quenched the two films, and PET-MAD relaxed them, and then, with every mass set to 25 u, melted the middle of the stack at 5000 K, held it at 3200 K for 4.5 ps, cooled it to 1400 K in 9 ps and then to 100 K, and relaxed it. r²SCAN at 500 eV (PAW, Γ point, dipole correction) then relaxed it for up to 12 steps, towards 0.12 eV/Å. Atoms tagged 0 stayed where the potentials put them, and those tagged 2 moved as one body. The undoped stacks' and crystalline oxides' values were calculated beforehand in the DFT code, with the same PAW files. A threshold shift is the vacuum step of a blank, which is the same stack with a layer of HfO₂, less this stack's.", "check_against_measurements": "This method missed its check: for six elements, differences between mean shifts were 0.32 V off, where 0.25 was allowed and predicting no change gives 0.44. That supports a large change's direction, and not its size. The other quantities are unchecked. No measured shift was compared for Nb. No measured shift was compared for Th.", "limits": "There is no silicon channel, gate metal or fixed charge, and the layer was put at the interface by hand. The potentials have no explicit long-range electrostatics. PET-MAD's energies favour large dipoles more than r²SCAN's do, so it probably exaggerates differences between layers. The slab's free faces can set its gap. The melt's height is fixed by an assumed volume for each oxide, which the added thickness mostly repeats.", "note": "This is one small glass. Its step scatters from glass to glass by 0.6 to 1.2 V, depending on the layer, so only the mean of many is a prediction. A state's shares are as the DFT code divides it among the atoms, and another division would give other shares.", "zero_of_the_shifts": "The blank only adds HfO₂ to HfO₂, which should shift nothing, yet its vacuum step lies 0.26 ± 0.05 V from that of the stack with no layer, for an unknown cause. So the zero of these shifts is unsure by about that much, and those from the blank were mostly more negative than the measured ones. This layer's mean shift is negative from the blank and positive from the stack with no layer, so the calculation doesn't show which way it moves a threshold.", "threshold_shift_of_all_cells_V": {"mean": -0.131, "standard_error": 0.058, "cells": 126, "mean_from_the_stack_with_no_layer": 0.15}, "r2SCAN": {"vacuum_step_hafnia_less_silica_eV": -1.218, "slab_gap_eV": 3.061, "highest_filled_state_shares": {"O": 0.96, "Si": 0.0, "Hf": 0.04, "Nb": 0.0, "Th": 0.0}, "lowest_empty_state_shares": {"O": 0.32, "Si": 0.0, "Hf": 0.05, "Nb": 0.63, "Th": 0.0}, "threshold_shift_V": 0.116, "largest_force_left_eV_per_angstrom": 0.388, "dopants": {"Nb": {"effective_coordination_number": 5.14, "oxygen_bond_angstrom": 1.959, "share_of_its_oxygens_on_Si": 0.22, "share_of_its_oxygens_on_Hf": 0.59}, "Th": {"effective_coordination_number": 5.7, "oxygen_bond_angstrom": 2.352, "share_of_its_oxygens_on_Si": 0.27, "share_of_its_oxygens_on_Hf": 0.45}}, "Si_O_Si_bridges": 42, "oxygens_on_one_Si": 12, "O_O_bonds": 0}, "structure_from_the_learned_potentials": {"cell_angstrom": [10.5, 10.5, 30.0], "elements": "O Si O Si O O Si Si O Si O Si O O O O Si O O O O Si Si O O O Si O O O O O Si O O O O Si O O O O Si O O Si Si Si O O O Si O O Si O O O O O O Si Si O O O O O Si Si Si Si O O O O O Hf O Hf O Hf O O O O Hf O O O Hf O O O Hf Hf O O O O O Hf O O O Hf O O O O O Hf Hf Hf Hf Hf Hf O O Hf O O O O Hf Hf O Hf O O Hf O Hf O O O O Hf Hf Hf O O O O O O Nb O O O Nb Th Nb O Nb O O Nb O Nb O O O O O O O O O Th O", "tags": "110001111000001110101000011001101010100010010100000011001001111111111100121211121111221212211211111221221222122112122122212212122222111122121211111111111111111111111111111", "positions_angstrom": [[0.653, 9.166, 10.276], [6.708, 1.225, 10.877], [5.775, 4.204, 5.665], [0.482, 7.724, 6.308], [7.397, 4.171, 7.675], [2.943, 3.844, 10.116], [9.268, 4.778, 15.432], [2.318, 0.736, 11.861], [8.737, 6.277, 14.925], [7.151, 4.893, 6.228], [1.87, 5.605, 8.543], [2.647, 4.184, 8.554], [4.549, 8.046, 6.566], [10.038, 4.964, 7.54], [6.755, 2.416, 9.74], [5.218, 6.622, 11.279], [5.949, 7.193, 9.914], [0.224, 9.252, 5.764], [7.516, 7.665, 9.884], [6.677, 8.81, 7.679], [5.292, 0.832, 11.719], [1.114, 0.074, 6.216], [10.056, 5.0, 5.908], [2.691, 8.866, 8.469], [0.391, 0.531, 7.584], [1.767, 5.726, 11.749], [4.48, 8.12, 11.455], [0.072, 7.45, 7.884], [1.223, 1.496, 5.435], [10.207, 5.862, 10.042], [0.693, 0.572, 12.119], [8.544, 4.627, 5.404], [2.256, 9.165, 9.98], [0.797, 4.043, 5.428], [2.359, 2.301, 12.097], [3.434, 2.932, 5.719], [7.083, 10.375, 10.006], [5.918, 7.465, 7.197], [4.088, 4.281, 7.818], [10.306, 6.548, 5.426], [7.606, 10.136, 19.02], [8.363, 1.619, 7.77], [0.286, 5.98, 8.564], [0.032, 3.757, 11.711], [2.669, 10.062, 6.27], [8.309, 6.326, 13.33], [9.507, 0.617, 8.392], [7.537, 9.067, 9.024], [5.611, 6.534, 8.489], [2.092, 7.518, 6.256], [8.942, 9.605, 8.497], [4.738, 3.371, 6.622], [7.416, 1.976, 12.167], [9.848, 0.997, 9.943], [7.131, 2.637, 8.159], [1.788, 3.089, 7.682], [9.693, 6.126, 12.529], [5.706, 2.26, 7.392], [6.842, 6.506, 6.26], [2.585, 3.223, 17.487], [2.707, 0.189, 10.399], [10.255, 10.327, 10.989], [4.791, 10.5, 13.051], [0.695, 1.185, 14.784], [4.615, 4.046, 12.633], [5.141, 8.638, 10.046], [5.002, 8.893, 12.773], [2.894, 8.2, 11.144], [8.657, 9.251, 13.288], [0.177, 5.358, 11.511], [1.808, 2.898, 6.044], [3.081, 8.616, 6.904], [3.66, 5.256, 18.872], [2.086, 9.003, 24.592], [5.565, 5.42, 20.955], [5.586, 9.001, 24.588], [5.567, 7.86, 20.591], [0.368, 6.739, 20.451], [2.119, 7.925, 20.613], [3.837, 2.603, 24.154], [2.393, 2.653, 20.53], [4.061, 1.611, 20.533], [5.591, 0.001, 20.793], [0.089, 5.133, 16.234], [3.839, 4.073, 22.763], [7.339, 4.072, 22.772], [7.045, 3.395, 17.791], [2.095, 6.56, 24.537], [9.234, 7.487, 17.424], [0.336, 4.076, 22.776], [7.336, 2.599, 24.159], [7.935, 4.52, 16.317], [2.079, 0.117, 20.857], [9.086, 6.559, 24.544], [1.805, 4.039, 19.212], [0.406, 1.366, 20.454], [3.784, 0.439, 18.866], [9.14, 10.273, 16.588], [9.088, 5.633, 20.941], [2.09, 3.751, 24.584], [7.341, 1.346, 22.573], [3.857, 6.681, 20.384], [3.845, 6.601, 22.578], [0.329, 1.35, 22.578], [0.969, 8.183, 15.86], [5.589, 5.19, 23.06], [0.334, 9.321, 22.778], [7.34, 6.599, 22.582], [7.291, 5.265, 18.645], [3.835, 9.321, 22.772], [9.085, 3.75, 24.592], [7.368, 6.673, 16.948], [0.491, 2.734, 13.385], [3.838, 7.852, 24.165], [2.184, 9.432, 19.158], [0.336, 7.854, 24.172], [9.087, 5.191, 23.068], [3.832, 8.25, 18.765], [5.588, 1.307, 24.524], [7.337, 7.851, 24.168], [3.836, 1.346, 22.572], [8.032, 2.302, 18.973], [7.339, 9.318, 22.774], [5.588, 6.557, 24.538], [5.582, 9.245, 19.099], [0.335, 2.603, 24.162], [5.742, 2.548, 20.508], [5.588, 10.435, 23.055], [0.339, 6.602, 22.586], [9.085, 9.002, 24.596], [2.085, 10.438, 23.061], [5.584, 3.749, 24.585], [7.202, 6.413, 20.367], [7.059, 8.531, 16.04], [9.42, 3.585, 14.37], [0.631, 5.661, 18.749], [2.085, 1.311, 24.529], [9.085, 10.438, 23.062], [7.302, 1.238, 20.436], [2.09, 5.192, 23.062], [1.904, 10.413, 16.896], [9.083, 1.308, 24.535], [0.128, 10.352, 19.04], [2.007, 5.383, 20.927], [7.082, 1.939, 16.033], [2.581, 6.021, 16.591], [4.013, 4.737, 16.933], [7.238, 5.124, 13.194], [1.885, 3.993, 13.754], [0.783, 8.08, 18.497], [0.358, 10.11, 15.716], [6.439, 3.143, 13.795], [7.121, 10.416, 15.877], [4.411, 3.5, 15.47], [9.189, 9.045, 18.657], [3.151, 0.084, 13.067], [0.162, 2.931, 19.37], [0.878, 6.728, 16.994], [6.98, 7.758, 18.611], [2.895, 4.17, 12.04], [5.592, 10.399, 17.102], [7.653, 10.307, 14.024], [9.214, 8.113, 20.238], [5.501, 5.817, 16.634], [5.097, 3.068, 17.858], [9.127, 0.567, 21.032], [5.257, 0.652, 14.471], [9.003, 9.719, 11.769], [10.026, 9.26, 14.131], [3.852, 1.438, 16.671], [7.844, 7.851, 13.109]]}, "structure_after_r2SCAN": {"cell_angstrom": [10.5, 10.5, 30.0], "elements": "O Si O Si O O Si Si O Si O Si O O O O Si O O O O Si Si O O O Si O O O O O Si O O O O Si O O O O Si O O Si Si Si O O O Si O O Si O O O O O O Si Si O O O O O Si Si Si Si O O O O O Hf O Hf O Hf O O O O Hf O O O Hf O O O Hf Hf O O O O O Hf O O O Hf O O O O O Hf Hf Hf Hf Hf Hf O O Hf O O O O Hf Hf O Hf O O Hf O Hf O O O O Hf Hf Hf O O O O O O Nb O O O Nb Th Nb O Nb O O Nb O Nb O O O O O O O O O Th O", "tags": "110001111000001110101000011001101010100010010100000011001001111111111100121211121111221212211211111221221222122112122122212212122222111122121211111111111111111111111111111", "positions_angstrom": [[0.683, 9.258, 10.316], [6.721, 1.203, 10.81], [5.775, 4.204, 5.665], [0.482, 7.724, 6.308], [7.397, 4.171, 7.675], [2.976, 3.802, 10.08], [9.679, 4.586, 15.425], [2.445, 0.81, 11.76], [9.012, 6.064, 14.985], [7.151, 4.893, 6.228], [1.87, 5.605, 8.543], [2.647, 4.184, 8.554], [4.549, 8.046, 6.566], [10.038, 4.964, 7.54], [6.768, 2.434, 9.727], [5.218, 6.67, 11.278], [5.958, 7.2, 9.907], [0.224, 9.252, 5.764], [7.529, 7.661, 9.877], [6.677, 8.81, 7.679], [5.26, 0.863, 11.536], [1.114, 0.074, 6.216], [10.056, 5.0, 5.908], [2.691, 8.866, 8.469], [0.391, 0.531, 7.584], [1.984, 5.804, 11.656], [4.524, 8.189, 11.434], [0.072, 7.45, 7.884], [1.223, 1.496, 5.435], [10.268, 5.862, 10.069], [0.809, 0.791, 12.026], [8.544, 4.627, 5.404], [2.276, 9.225, 9.968], [0.797, 4.043, 5.428], [2.692, 2.32, 12.124], [3.434, 2.932, 5.719], [7.12, 10.358, 9.983], [5.918, 7.465, 7.197], [4.088, 4.281, 7.818], [10.306, 6.548, 5.426], [8.395, 10.049, 18.616], [8.363, 1.619, 7.77], [0.286, 5.98, 8.564], [0.366, 3.786, 11.689], [2.669, 10.062, 6.27], [8.611, 6.342, 13.391], [9.507, 0.617, 8.392], [7.537, 9.067, 9.024], [5.611, 6.534, 8.489], [2.092, 7.518, 6.256], [8.942, 9.605, 8.497], [4.738, 3.371, 6.622], [7.492, 1.835, 12.096], [9.83, 1.035, 9.93], [7.131, 2.637, 8.159], [1.788, 3.089, 7.682], [9.999, 6.144, 12.602], [5.706, 2.26, 7.392], [6.842, 6.506, 6.26], [3.215, 3.125, 17.265], [2.748, 0.264, 10.284], [10.305, 10.44, 11.021], [4.84, 10.581, 12.921], [1.148, 1.18, 14.708], [4.853, 4.116, 12.44], [5.171, 8.658, 10.0], [5.138, 8.975, 12.708], [2.941, 8.298, 11.143], [9.07, 9.291, 13.452], [0.396, 5.395, 11.498], [1.808, 2.898, 6.044], [3.081, 8.616, 6.904], [4.37, 5.14, 18.719], [2.904, 8.793, 24.469], [6.327, 5.195, 20.861], [6.404, 8.79, 24.464], [6.317, 7.649, 20.525], [1.156, 6.493, 20.329], [2.876, 7.724, 20.489], [4.655, 2.393, 24.031], [3.252, 2.472, 20.351], [4.857, 1.392, 20.368], [6.426, -0.194, 20.651], [0.623, 5.01, 15.973], [4.657, 3.863, 22.64], [8.156, 3.861, 22.649], [7.616, 3.192, 18.058], [2.913, 6.35, 24.413], [10.003, 7.175, 17.382], [1.154, 3.866, 22.652], [8.153, 2.388, 24.035], [8.557, 4.256, 16.529], [2.934, -0.079, 20.779], [9.904, 6.349, 24.42], [2.552, 3.838, 19.037], [1.24, 1.139, 20.34], [4.449, 0.264, 18.749], [10.101, 10.004, 16.652], [9.892, 5.45, 20.815], [2.908, 3.541, 24.46], [8.158, 1.136, 22.449], [4.622, 6.468, 20.275], [4.662, 6.391, 22.454], [1.146, 1.14, 22.454], [1.586, 7.972, 15.644], [6.407, 4.98, 22.937], [1.152, 9.111, 22.655], [8.157, 6.389, 22.458], [7.874, 5.121, 18.685], [4.653, 9.111, 22.648], [9.902, 3.54, 24.468], [8.022, 6.468, 16.985], [0.82, 2.72, 13.366], [4.656, 7.642, 24.041], [2.972, 9.204, 19.082], [1.154, 7.644, 24.048], [9.904, 4.981, 22.944], [4.636, 8.033, 18.685], [6.405, 1.097, 24.401], [8.154, 7.641, 24.045], [4.653, 1.136, 22.449], [8.972, 2.177, 18.963], [8.156, 9.108, 22.65], [6.406, 6.347, 24.414], [6.37, 9.01, 19.002], [1.153, 2.393, 24.039], [6.597, 2.302, 19.967], [6.405, 10.225, 22.932], [1.156, 6.392, 22.463], [9.902, 8.792, 24.473], [2.903, 10.228, 22.937], [6.402, 3.539, 24.461], [7.966, 6.251, 20.342], [7.83, 8.358, 16.263], [9.681, 3.461, 14.285], [1.403, 5.473, 18.585], [2.902, 1.101, 24.405], [9.902, 10.228, 22.938], [8.189, 0.982, 20.257], [2.907, 4.982, 22.938], [2.723, 10.273, 16.524], [9.9, 1.098, 24.412], [1.032, 10.157, 18.948], [2.792, 5.174, 20.798], [7.521, 1.634, 16.425], [3.227, 5.842, 16.392], [4.679, 4.642, 16.805], [7.502, 5.228, 13.088], [2.178, 4.059, 13.697], [1.551, 7.919, 18.292], [1.122, 9.993, 15.508], [6.606, 3.232, 13.583], [7.984, 10.266, 16.338], [5.088, 3.464, 15.278], [10.061, 8.767, 18.52], [3.197, 0.015, 12.938], [0.963, 2.715, 19.296], [1.51, 6.534, 16.774], [7.926, 7.631, 18.71], [3.084, 4.237, 11.97], [6.189, 10.054, 17.08], [8.263, 10.322, 14.439], [10.124, 7.994, 20.172], [6.155, 5.761, 16.546], [5.636, 3.024, 17.713], [9.954, 0.267, 20.884], [5.361, 0.86, 14.22], [9.12, 9.865, 11.922], [10.587, 9.213, 13.991], [4.638, 1.293, 16.54], [8.224, 7.903, 13.326]]}, "run_times": ["melt and quench of 2 cells with the learned potential PET-MAD, 64 runs (171 atoms): 2,318 to 5,538 s each on 4 vCPUs (AMD EPYC, Intel Xeon).", "r²SCAN relaxation, 128 runs (171 atoms): 137 to 704 s each on 16 vCPUs (AMD EPYC, Intel Xeon).", "HSE06 single point, 4 runs (171 atoms): 494 to 1,164 s each on 16 vCPUs (AMD EPYC, Intel Xeon)."]}